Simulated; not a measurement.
{"formula": "Eu3TcO6", "space_group": "R-3", "property": "Mössbauer parameters", "of": {"nucleus": "151Eu"}, "method": {"name": "r²SCAN", "program": "dft", "known_error": "In our tests its isomer shifts missed 26 measured ones by 1.3 mm/s on average, of a range of 14."}, "notes": ["The parameters are for atoms at rest. Velocities are for the γ ray of 21.54 keV. The coupling is eQVzz, for the ground level's tabulated quadrupole moment Q of +903 mb (Stone, IAEA, INDC(NDS)-0833, 2021).", "The isomer shift is against EuF₃, from the density at the nucleus by a straight line that is fitted to the measured shifts of 26 sites. It spreads the shifts of Eu(II) about half as widely again as they are measured. For Eu(III) it has held only in oxides and a fluoride. Beside Cl and Br, r²SCAN left that ion partly divalent, and its shift 4 mm/s too low. We haven't compared this nucleus's calculated couplings with measured ones.", "Spin–orbit coupling is left out, which can move the gradients at and beside Eu. In our tests it moved some heavy elements' by next to nothing, and Bi's in Bi₂Se₃ by over half.", "The gradients are those of the magnetic state, whose order, uneven filling of the orbitals or slight distortion can give a site a gradient or an asymmetry that the structure's symmetry forbids.", "In a metal, Eu that is really trivalent or of intermediate valence can come out too nearly divalent, with a shift that is several mm/s too low.", "The remaining notes are on the crystal's structure and ground state.", "r²SCAN can make the volume of a compound of divalent Eu 5% too small. It also binds trivalent Eu too weakly, by about 0.6 eV for each Eu atom beyond its usual error, in our test against measurement.", "r²SCAN can give a metal moments that are too large, or that the real one lacks, and can choose the wrong order."], "caution": "The crystal's structure or ground state is in some doubt; see the notes after the results.", "values": {"sites": {"Eu": {"isomer_shift_mm_per_s": -3.2, "quadrupole_coupling_mm_per_s": null}}}, "structure": {"cell": {"a": 9.671, "c": 11.073}, "sites": [["Eu", "18f", 0.0421, 0.2678, 0.2026], ["Tc", "3a", 0, 0, 0], ["Tc", "3b", 0, 0, 0.5], ["O", "18f", 0.0276, 0.1804, 0.8921], ["O", "18f", 0.0301, 0.1952, 0.4049]], "relaxed_in": "r²SCAN", "starting_structure": "a guess, made by putting other elements into another crystal's structure, and relaxing or resizing it with learned potentials"}, "ground_state": {"method": "r²SCAN", "program": "dft", "energy_above_hull_meV_per_atom": 0, "magnetic_order": "ferromagnetic", "kind_of_order_is_decided_in_this_method": false}, "notes_on_the_results": {"notes": ["At Eu the calculation gives a quadrupole coupling eQVzz of −9.30 mm/s, from Vzz = −7.40 at 76° to its shortest bond (to O) and η = 0.54, with Vzz in 10²¹ V/m².", "No quadrupole coupling is given as a value, since the f shell isn't half full, and this calculation can't be relied on for which of its orbitals are filled.", "No hyperfine field is given, since in our tests at Eu and Gd its contact part was 3 to 8 times the whole measured field.", "The remaining notes are on the crystal's structure and ground state.", "Its Eu has a moment of about 6 μB, which marks it as trivalent, or nearly so. The real trivalent ion has no moment in its ground state, since its orbital moment, which is left out here, cancels its spin. r²SCAN also puts its one empty majority-spin 4f level at or just above the Fermi level, which closes any real gap or makes it far too narrow.", "The magnetic order is undecided, since the lowest states are too close to rank with confidence.", "r²SCAN puts europium's filled 4f states too high, which often closes a gap, and then makes its magnetic order unreliable. In that functional the crystal's electrons nearly fill whole bands, so the real one may well be a semiconductor."]}, "run_times": {"this_property": ["r²SCAN single point with electric field gradients (20 atoms, 648 k-points, spin-polarised): 12 min on 32 vCPUs (Intel Xeon).", "r²SCAN single point with electric field gradients (20 atoms, 275 k-points, spin-polarised): 3.7 min on 16 vCPUs (Intel Xeon).", "Together these used 7.6 vCPU-hours."]}}